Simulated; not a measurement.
{"formula": "AgPbUS4", "space_group": "Imma", "property": "magnetic ground state among collinear orders", "method": {"name": "r²SCAN+rVV10", "program": "dft", "known_error": "On compounds of Ce, Yb and the actinides in our tests, it told rightly whether a magnet has a net moment or is an antiferromagnet in 29 of 41, and gave moments to 30 of 43 that have no magnetic order. Its competing phases and elements may have used any of our builds. Put on one zero, their energies agreed within 0.13 meV per atom in nine of ten, but about one magnetic run in fifty ended in another state."}, "notes": ["The moments are spins alone, and a site's is that within a sphere whose radius is about 0.4 of its atom's shortest bond.", "A label such as S2 counts that element's sites, in the structure's order.", "The values with spin–orbit coupling rest on a further run, with no atom moved and the spins started along c. All the others leave it out. A small change in an actinide's spin doesn't show that the coupling matters little.", "A partly filled 5f shell has several states in r²SCAN, and a calculation can end in one that is up to 0.1 eV per atom above the lowest, with another gap and another ranking of the magnetic orders.", "The moments on uranium are the spins alone, without the orbital moment, which opposes the spin and is usually as large or larger. The real moments on uranium, and their order, may be quite different, or they may vanish.", "r²SCAN puts the filled 5f levels of uranium too high and the empty ones too low, so the real gap may be much wider than r²SCAN's.", "The ground state's band edges weren't searched for again with spin–orbit coupling, so its gap with that may be too wide. The ground state's two gaps alone don't show whether spin–orbit coupling has inverted the bands.", "With spin–orbit coupling a gap in r²SCAN+rVV10 is usually too narrow, unless the bands are inverted, so it needn't be nearer the real one than the gap without."], "caution": "Some of these results are doubtful; see the notes after them.", "values": {"magnetic_order": "antiferromagnetic", "kind_of_order_is_decided_in_this_method": true, "net_moment_μB_per_formula_unit": 0.0, "site_moments_μB": {"U": [1.21, -1.21], "S2": [0.06, -0.06]}, "with_spin_orbit": {"sizes_of_spin_moments_μB": {"U": 1.09}}, "without_it_on_the_same_k_points": {"sizes_of_spin_moments_μB": {"U": 1.21}}, "list_of_orders": [{"order": "the ground state's order (spins opposed in all of the U–U pairs at 4.17 Å and half at 6.36 Å)", "energy_meV_per_magnetic_atom": -4.3}, {"order": "spins opposed in all of the U–U pairs at 4.17 Å and all at 6.36 Å", "energy_meV_per_magnetic_atom": -3.9}, {"order": "spins opposed in all of the U–U pairs at 4.17 Å and none at 6.36 Å", "energy_meV_per_magnetic_atom": -3.5}, {"order": "spins opposed in none of the U–U pairs at 4.17 Å and half at 6.36 Å", "energy_meV_per_magnetic_atom": -3.2}, {"order": "parallel spins", "energy_meV_per_magnetic_atom": 0}]}, "structure": {"cell": {"a": 8.341, "b": 9.083, "c": 8.908}, "sites": [["Ag", "4a", 0, 0, 0], ["Pb", "4e", 0, 0.25, 0.6858], ["U", "4c", 0.25, 0.25, 0.25], ["S", "8h", 0, 0.067, 0.288], ["S", "8i", 0.2056, 0.25, 0.9659]], "relaxed_in": "r²SCAN+rVV10", "starting_structure": "a calculated one from the Alexandria database"}, "ground_state": {"method": "r²SCAN+rVV10", "program": "dft", "energy_above_hull_meV_per_atom": 60}, "notes_on_the_results": {"notes": ["By their coarse meshes of k-points, the list's energies can be several meV off.", "Spins are opposed in all of the U–U pairs at 4.17 Å.", "This is the lowest state found from eight collinear starts. The list's distances and energies, per U, are from rougher runs with fewer k-points, on the structure relaxed from parallel spins. With the full k-points, and relaxed only where that promised a gain, this state lies 4.3 meV per U below parallel spins. Relaxing this order promised next to no gain, so its structure is the one to which the parallel start relaxed. The list leaves out further states, from −3.0 up. In the list, the state at 0 is a metal."]}}